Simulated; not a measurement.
{"formula": "SrPtGa3", "space_group": "I4mm", "property": "orbital make-up of the electronic states", "method": {"name": "r²SCAN, with Löwdin's projections of the states", "program": "our DFT code", "known_error": "In our tests on 61 crystals, our DFT code and VASP agreed within 0.05 eV on a centre and 1 point on a share nine times in ten, but another choice of orbitals often changes a share by 10 to 60% of itself, and typically moves a centre by 0.1 eV, or by 0.3 for an early metal's d and 0.7 for a metal's p."}, "notes": ["Our DFT code projects the states on free atoms' orbitals, made orthogonal by Löwdin's method, and our own script averages over energy, so counts and shares are approximate.", "A shell's centre is the mean energy of the middle 80% of its filled states, over all its element's atoms, and its marks are the means around their 10% and 90% points. Its count includes its share of the bonds, so a formally empty shell has one too.", "Energies are from the Fermi level, and states are counted down to −12 eV, or −17 for Ga 4s and Ga 4p. A shell may have gaps between its marks, so its centre is a mean and needn't be a level. Weight in a distant band can pull a mark far out, and the centre too.", "Densities of states are of both spins, and are converged to about 5%, except beside narrow peaks and in dips. Those at the Fermi level are averaged over about 0.1 eV, so beside a steep edge they take in its tail.", "The rest of the states lies in shells that aren't named, such as most elements' outer s, or in no orbital, as between the atoms. Most metals' empty p shells aren't projected on, so their neighbours' counts and shares take in part of that weight.", "The empty d shell of Sr is projected on for the shares, and not for the counts.", "The d shell of Sr is wide enough to take in part of the neighbours' states, so its weight at the Fermi level can be too high.", "These states are calculated without spin–orbit coupling, which would split Pt 5d."], "structure": {"cell": {"a": 4.378, "c": 10.663}, "sites": [["Sr", "2a", 0, 0, 0], ["Pt", "2a", 0, 0, 0.3696], ["Ga", "2a", 0, 0, 0.6042], ["Ga", "4b", 0, 0.5, 0.2506]], "relaxed_in": "r²SCAN", "starting_structure": "a calculated one from the Alexandria database"}, "values": {"filled_shells": {"Pt 5d": {"electrons_per_atom": 9.1, "centre_eV": -3.52, "lower_mark_eV": -5.0, "upper_mark_eV": -1.9}, "Ga 4s": {"electrons_per_atom": 1.2, "centre_eV": -6.33, "lower_mark_eV": -9.4, "upper_mark_eV": -1.8}, "Ga 4p": {"electrons_per_atom": 2.2, "centre_eV": -3.13, "lower_mark_eV": -7.6, "upper_mark_eV": -0.5}}, "states_at_the_fermi_level_per_eV_per_atom": 0.39, "mean_states_per_eV_per_atom_in_ranges_from_the_fermi_level": {"−1.5 to 0 eV": 0.44, "−0.3 to 0 eV": 0.39, "0 to 0.3 eV": 0.41, "0 to 1.5 eV": 0.34}, "shares_at_the_fermi_level_percent": {"Ga 4p": 53, "Sr 4d": 20, "Pt 5d": 13, "Ga 4s": 8, "the rest": 6}, "states_at_the_fermi_level_per_eV_per_atom_of_its_element": {"Sr 4d": 0.39, "Pt 5d": 0.26, "Ga 4s": 0.055, "Ga 4p": 0.35}}, "ground_state": {"method": "r²SCAN", "program": "our DFT code", "energy_above_hull_meV_per_atom": 22, "magnetic_order": "none"}, "notes_on_the_results": {"notes": ["Within 1.5 eV of the Fermi level the density of states, per eV and atom and averaged over about 0.1 eV, is highest (0.54) at −0.50 eV. Within 1.5 eV of the Fermi level it is lowest (0.20) at +1.45 eV.", "The remaining notes are on the crystal's structure and ground state.", "The crystal lies 22 meV per atom above another structure of this formula, one built by analogy with a form of SrPdGa₃, in space group Cmcm."]}, "run_times": {"this_property": ["Our DFT code, r²SCAN single point with density of states, 2 runs (5 atoms, 9×9×9 k-mesh, 16×16×16 k-mesh for the density of states): 57 to 58 s each on 4 vCPUs (AMD EPYC).", "Of these, the runs added for the analysis of the shells (methods run: r²SCAN) used 3.9 vCPU-minutes.", "Of these, the runs added for the analysis of the Fermi level (methods run: r²SCAN) used 3.8 vCPU-minutes.", "A calculation may also rest on runs that weren't added for it."]}}